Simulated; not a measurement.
{"series": "on α-cristobalite SiO₂(101) with 4.9 single silanols per nm²: first SiCl₄ binds at O–H and loses Cl as HCl; and in this step HY replaces the grafted group's Cl with Y, releasing HCl", "what_changes": "the molecule HY", "about": "These values are gathered from the members' own records, and the series may have further members that aren't given here. A pair of members is compared in the methods that have both. The methods disagree on it if two put it in opposite orders, each by more than any stated margin, and it's otherwise too close to tell if one is within that margin. Signs are counted likewise. A percentage is null where the mean size is within the margin. Agreement between methods doesn't show that they're right.", "quantities": [{"quantity": "the barrier from the lowest earlier minimum on the surface to the saddle, in eV", "methods_and_checks": ["Plane-wave PAW DFT on slabs in VASP 6.6.1, with no zero-point terms. A learned potential proposed the structures, r²SCAN+rVV10 converged them, and any other method is a single point on those. This sort of step missed our check against measurements. Against 4 measured apparent activation energies, of silanes with silica's OH and of water with Al–CH₃, with zero-point terms added, r²SCAN+rVV10 was off by 0.27 eV on average (31% of their mean size), and too low in 2. On the same structures the error was 0.26 eV (30%) in HSE06-D3(BJ), 0.28 eV (33%) in rev-vdW-DF2, 0.48 eV (56%) in RPBE. Of 5 differences over 0.3 eV between those cases, r²SCAN+rVV10 had the right sign in 3, and was off by 0.45 eV (55%) on average. One reference was measured in supercritical CO₂, and one is our slope through two measured rates. No barrier of a metal precursor, or on a nitride, was checked. As a rough test of energies, one molecule's ligand exchanges in r²SCAN+rVV10 released this share of a whole cycle's measured heat, which includes the film's condensation: 72% for Al₂O₃. These checks, and any counts of repeated searches, are from calculations in our DFT code, another code. On our DFT code's structures for 81 cases, VASP's barriers and energies differed from that code's by a mean 0.016 eV in r²SCAN+rVV10 (1.4% of their mean size), by 0.009 eV or less in HSE06-D3(BJ) and RPBE (under 1%), and by 0.031 eV in rev-vdW-DF2 (3%). In the 38 quickest of 64 cases that were repeated whole, r²SCAN+rVV10's values differed by a median 0.013 eV (1%). But three of those searches ended with another path or site, and had values up to fourfold, or 1.5 eV, apart. RPBE has no dispersion term, so can put a state that dispersion binds, as it does a large adsorbed molecule, far too high. The methods' agreement is therefore also counted without it. A value “on a cluster” is a hybrid's on the slab, corrected to the named method on a cluster that is cut from it, and so isn't independent of that hybrid's."], "members": [{"member": "H₂", "r²SCAN+rVV10": 2.2, "CCSD(T) on a cluster": 2.47, "HSE06-D3(BJ)": 2.21, "rev-vdW-DF2": 2.16, "RPBE": 2.24, "ωB97M-V on a cluster": 2.39}, {"member": "H₂O₂", "r²SCAN+rVV10": 0.86, "CCSD(T) on a cluster": 1.1, "HSE06-D3(BJ)": 0.95, "rev-vdW-DF2": 0.79, "RPBE": 1.14, "ωB97M-V on a cluster": 1.03}, {"member": "N₂H₄", "note": "Its own record lists a doubt.", "r²SCAN+rVV10": 0.7, "CCSD(T) on a cluster": 0.97, "HSE06-D3(BJ)": 0.78, "rev-vdW-DF2": 0.69, "RPBE": 0.86, "ωB97M-V on a cluster": 0.95}], "agreement": {"margin": 0.03, "all methods but CCSD(T) on a cluster and RPBE and ωB97M-V on a cluster": {"on_each_member's_sign": {"agree": 3, "disagree": 0}, "on_each_pair's_order": {"agree": 3, "disagree": 0}}, "all methods": {"on_each_member's_sign": {"agree": 3, "disagree": 0}, "on_each_pair's_order": {"agree": 3, "disagree": 0}}, "HSE06-D3(BJ) against r²SCAN+rVV10": {"on_each_member's_sign": {"agree": 3, "disagree": 0}, "on_each_pair's_order": {"agree": 3, "disagree": 0}, "mean_difference": 0.06, "mean_absolute_difference_as_percent_of_the_mean_size": 4.8, "mean_absolute_difference_in_changes_between_members_as_percent_of_their_mean_size": 5.3}, "rev-vdW-DF2 against r²SCAN+rVV10": {"on_each_member's_sign": {"agree": 3, "disagree": 0}, "on_each_pair's_order": {"agree": 3, "disagree": 0}, "mean_difference": -0.04, "mean_absolute_difference_as_percent_of_the_mean_size": 3.2, "mean_absolute_difference_in_changes_between_members_as_percent_of_their_mean_size": 4.0}, "CCSD(T) on a cluster against r²SCAN+rVV10": {"on_each_member's_sign": {"agree": 3, "disagree": 0}, "on_each_pair's_order": {"agree": 3, "disagree": 0}, "mean_difference": 0.26, "mean_absolute_difference_as_percent_of_the_mean_size": 20.7, "mean_absolute_difference_in_changes_between_members_as_percent_of_their_mean_size": 2.0}, "RPBE against r²SCAN+rVV10": {"on_each_member's_sign": {"agree": 3, "disagree": 0}, "on_each_pair's_order": {"agree": 3, "disagree": 0}, "mean_difference": 0.16, "mean_absolute_difference_as_percent_of_the_mean_size": 12.8, "mean_absolute_difference_in_changes_between_members_as_percent_of_their_mean_size": 16.0}, "ωB97M-V on a cluster against r²SCAN+rVV10": {"on_each_member's_sign": {"agree": 3, "disagree": 0}, "on_each_pair's_order": {"agree": 3, "disagree": 0}, "mean_difference": 0.203, "mean_absolute_difference_as_percent_of_the_mean_size": 16.2, "mean_absolute_difference_in_changes_between_members_as_percent_of_their_mean_size": 5.3}}}, {"quantity": "the largest rise on the whole way from the reactants to the products, any desorption included, in eV", "methods_and_checks": ["Plane-wave PAW DFT on slabs in VASP 6.6.1, with no zero-point terms. A learned potential proposed the structures, r²SCAN+rVV10 converged them, and any other method is a single point on those. This sort of step missed our check against measurements. Against 4 measured apparent activation energies, of silanes with silica's OH and of water with Al–CH₃, with zero-point terms added, r²SCAN+rVV10 was off by 0.27 eV on average (31% of their mean size), and too low in 2. On the same structures the error was 0.26 eV (30%) in HSE06-D3(BJ), 0.28 eV (33%) in rev-vdW-DF2, 0.48 eV (56%) in RPBE. Of 5 differences over 0.3 eV between those cases, r²SCAN+rVV10 had the right sign in 3, and was off by 0.45 eV (55%) on average. One reference was measured in supercritical CO₂, and one is our slope through two measured rates. No barrier of a metal precursor, or on a nitride, was checked. As a rough test of energies, one molecule's ligand exchanges in r²SCAN+rVV10 released this share of a whole cycle's measured heat, which includes the film's condensation: 72% for Al₂O₃. These checks, and any counts of repeated searches, are from calculations in our DFT code, another code. On our DFT code's structures for 81 cases, VASP's barriers and energies differed from that code's by a mean 0.016 eV in r²SCAN+rVV10 (1.4% of their mean size), by 0.009 eV or less in HSE06-D3(BJ) and RPBE (under 1%), and by 0.031 eV in rev-vdW-DF2 (3%). In the 38 quickest of 64 cases that were repeated whole, r²SCAN+rVV10's values differed by a median 0.013 eV (1%). But three of those searches ended with another path or site, and had values up to fourfold, or 1.5 eV, apart. RPBE has no dispersion term, so can put a state that dispersion binds, as it does a large adsorbed molecule, far too high. The methods' agreement is therefore also counted without it. A value “on a cluster” is a hybrid's on the slab, corrected to the named method on a cluster that is cut from it, and so isn't independent of that hybrid's."], "members": [{"member": "H₂", "r²SCAN+rVV10": 2.2, "CCSD(T) on a cluster": 2.47, "HSE06-D3(BJ)": 2.21, "rev-vdW-DF2": 2.16, "RPBE": 2.31, "ωB97M-V on a cluster": 2.39}, {"member": "H₂O₂", "r²SCAN+rVV10": 0.86, "CCSD(T) on a cluster": 1.1, "HSE06-D3(BJ)": 0.95, "rev-vdW-DF2": 0.79, "RPBE": 1.14, "ωB97M-V on a cluster": 1.03}, {"member": "N₂H₄", "note": "Its own record lists a doubt.", "r²SCAN+rVV10": 1.03, "CCSD(T) on a cluster": 1.01, "HSE06-D3(BJ)": 1.04, "rev-vdW-DF2": 0.99, "RPBE": 0.86, "ωB97M-V on a cluster": 1.03}], "agreement": {"margin": 0.03, "all methods but CCSD(T) on a cluster and RPBE and ωB97M-V on a cluster": {"on_each_member's_sign": {"agree": 3, "disagree": 0}, "on_each_pair's_order": {"agree": 3, "disagree": 0}}, "all methods": {"on_each_member's_sign": {"agree": 3, "disagree": 0}, "on_each_pair's_order": {"agree": 2, "disagree": 1}}, "HSE06-D3(BJ) against r²SCAN+rVV10": {"on_each_member's_sign": {"agree": 3, "disagree": 0}, "on_each_pair's_order": {"agree": 3, "disagree": 0}, "mean_difference": 0.0367, "mean_absolute_difference_as_percent_of_the_mean_size": 2.7, "mean_absolute_difference_in_changes_between_members_as_percent_of_their_mean_size": 6.0}, "rev-vdW-DF2 against r²SCAN+rVV10": {"on_each_member's_sign": {"agree": 3, "disagree": 0}, "on_each_pair's_order": {"agree": 3, "disagree": 0}, "mean_difference": -0.05, "mean_absolute_difference_as_percent_of_the_mean_size": 3.7, "mean_absolute_difference_in_changes_between_members_as_percent_of_their_mean_size": 2.2}, "CCSD(T) on a cluster against r²SCAN+rVV10": {"on_each_member's_sign": {"agree": 3, "disagree": 0}, "on_each_pair's_order": {"agree": 2, "disagree": 1}, "mean_difference": 0.163, "mean_absolute_difference_as_percent_of_the_mean_size": 13.0, "mean_absolute_difference_in_changes_between_members_as_percent_of_their_mean_size": 21.6}, "RPBE against r²SCAN+rVV10": {"on_each_member's_sign": {"agree": 3, "disagree": 0}, "on_each_pair's_order": {"agree": 2, "disagree": 1}, "mean_difference": 0.0733, "mean_absolute_difference_as_percent_of_the_mean_size": 13.7, "mean_absolute_difference_in_changes_between_members_as_percent_of_their_mean_size": 33.6}, "ωB97M-V on a cluster against r²SCAN+rVV10": {"on_each_member's_sign": {"agree": 3, "disagree": 0}, "on_each_pair's_order": {"agree": 2, "disagree": 0, "too_close_to_tell": 1}, "mean_difference": 0.12, "mean_absolute_difference_as_percent_of_the_mean_size": 8.8, "mean_absolute_difference_in_changes_between_members_as_percent_of_their_mean_size": 14.2}}}, {"quantity": "the saddle's energy from the gas, in eV", "methods_and_checks": ["Plane-wave PAW DFT on slabs in VASP 6.6.1, with no zero-point terms. A learned potential proposed the structures, r²SCAN+rVV10 converged them, and any other method is a single point on those. This sort of step missed our check against measurements. Against 4 measured apparent activation energies, of silanes with silica's OH and of water with Al–CH₃, with zero-point terms added, r²SCAN+rVV10 was off by 0.27 eV on average (31% of their mean size), and too low in 2. On the same structures the error was 0.26 eV (30%) in HSE06-D3(BJ), 0.28 eV (33%) in rev-vdW-DF2, 0.48 eV (56%) in RPBE. Of 5 differences over 0.3 eV between those cases, r²SCAN+rVV10 had the right sign in 3, and was off by 0.45 eV (55%) on average. One reference was measured in supercritical CO₂, and one is our slope through two measured rates. No barrier of a metal precursor, or on a nitride, was checked. As a rough test of energies, one molecule's ligand exchanges in r²SCAN+rVV10 released this share of a whole cycle's measured heat, which includes the film's condensation: 72% for Al₂O₃. These checks, and any counts of repeated searches, are from calculations in our DFT code, another code. On our DFT code's structures for 81 cases, VASP's barriers and energies differed from that code's by a mean 0.016 eV in r²SCAN+rVV10 (1.4% of their mean size), by 0.009 eV or less in HSE06-D3(BJ) and RPBE (under 1%), and by 0.031 eV in rev-vdW-DF2 (3%). In the 38 quickest of 64 cases that were repeated whole, r²SCAN+rVV10's values differed by a median 0.013 eV (1%). But three of those searches ended with another path or site, and had values up to fourfold, or 1.5 eV, apart. RPBE has no dispersion term, so can put a state that dispersion binds, as it does a large adsorbed molecule, far too high. The methods' agreement is therefore also counted without it. A value “on a cluster” is a hybrid's on the slab, corrected to the named method on a cluster that is cut from it, and so isn't independent of that hybrid's."], "members": [{"member": "H₂", "r²SCAN+rVV10": 2.13, "CCSD(T) on a cluster": 2.4, "HSE06-D3(BJ)": 2.12, "rev-vdW-DF2": 2.09, "RPBE": 2.31, "ωB97M-V on a cluster": 2.31}, {"member": "H₂O₂", "r²SCAN+rVV10": 0.15, "CCSD(T) on a cluster": 0.51, "HSE06-D3(BJ)": 0.34, "rev-vdW-DF2": 0.17, "RPBE": 1.03, "ωB97M-V on a cluster": 0.43}, {"member": "N₂H₄", "note": "Its own record lists a doubt.", "r²SCAN+rVV10": -0.32, "CCSD(T) on a cluster": -0.02, "HSE06-D3(BJ)": -0.21, "rev-vdW-DF2": -0.28, "RPBE": 0.38, "ωB97M-V on a cluster": -0.04}], "agreement": {"margin": 0.03, "all methods but CCSD(T) on a cluster and RPBE and ωB97M-V on a cluster": {"on_each_member's_sign": {"agree": 3, "disagree": 0}, "on_each_pair's_order": {"agree": 3, "disagree": 0}}, "all methods": {"on_each_member's_sign": {"agree": 2, "disagree": 1}, "on_each_pair's_order": {"agree": 3, "disagree": 0}}, "HSE06-D3(BJ) against r²SCAN+rVV10": {"on_each_member's_sign": {"agree": 3, "disagree": 0}, "on_each_pair's_order": {"agree": 3, "disagree": 0}, "mean_difference": 0.0967, "mean_absolute_difference_as_percent_of_the_mean_size": 11.9, "mean_absolute_difference_in_changes_between_members_as_percent_of_their_mean_size": 8.2}, "rev-vdW-DF2 against r²SCAN+rVV10": {"on_each_member's_sign": {"agree": 3, "disagree": 0}, "on_each_pair's_order": {"agree": 3, "disagree": 0}, "mean_difference": 0.00667, "mean_absolute_difference_as_percent_of_the_mean_size": 3.8, "mean_absolute_difference_in_changes_between_members_as_percent_of_their_mean_size": 3.3}, "CCSD(T) on a cluster against r²SCAN+rVV10": {"on_each_member's_sign": {"agree": 2, "disagree": 0, "too_close_to_tell": 1}, "on_each_pair's_order": {"agree": 3, "disagree": 0}, "mean_difference": 0.31, "mean_absolute_difference_as_percent_of_the_mean_size": 35.8, "mean_absolute_difference_in_changes_between_members_as_percent_of_their_mean_size": 3.7}, "RPBE against r²SCAN+rVV10": {"on_each_member's_sign": {"agree": 2, "disagree": 1}, "on_each_pair's_order": {"agree": 3, "disagree": 0}, "mean_difference": 0.587, "mean_absolute_difference_as_percent_of_the_mean_size": 67.7, "mean_absolute_difference_in_changes_between_members_as_percent_of_their_mean_size": 28.6}, "ωB97M-V on a cluster against r²SCAN+rVV10": {"on_each_member's_sign": {"agree": 3, "disagree": 0}, "on_each_pair's_order": {"agree": 3, "disagree": 0}, "mean_difference": 0.247, "mean_absolute_difference_as_percent_of_the_mean_size": 28.5, "mean_absolute_difference_in_changes_between_members_as_percent_of_their_mean_size": 4.1}}}, {"quantity": "the adsorption energy, in eV", "methods_and_checks": ["Plane-wave PAW DFT on slabs in VASP 6.6.1, with no zero-point terms. A learned potential proposed the structures, r²SCAN+rVV10 converged them, and any other method is a single point on those. This sort of step missed our check against measurements. Against 4 measured apparent activation energies, of silanes with silica's OH and of water with Al–CH₃, with zero-point terms added, r²SCAN+rVV10 was off by 0.27 eV on average (31% of their mean size), and too low in 2. On the same structures the error was 0.26 eV (30%) in HSE06-D3(BJ), 0.28 eV (33%) in rev-vdW-DF2, 0.48 eV (56%) in RPBE. Of 5 differences over 0.3 eV between those cases, r²SCAN+rVV10 had the right sign in 3, and was off by 0.45 eV (55%) on average. One reference was measured in supercritical CO₂, and one is our slope through two measured rates. No barrier of a metal precursor, or on a nitride, was checked. As a rough test of energies, one molecule's ligand exchanges in r²SCAN+rVV10 released this share of a whole cycle's measured heat, which includes the film's condensation: 72% for Al₂O₃. These checks, and any counts of repeated searches, are from calculations in our DFT code, another code. On our DFT code's structures for 81 cases, VASP's barriers and energies differed from that code's by a mean 0.016 eV in r²SCAN+rVV10 (1.4% of their mean size), by 0.009 eV or less in HSE06-D3(BJ) and RPBE (under 1%), and by 0.031 eV in rev-vdW-DF2 (3%). In the 38 quickest of 64 cases that were repeated whole, r²SCAN+rVV10's values differed by a median 0.013 eV (1%). But three of those searches ended with another path or site, and had values up to fourfold, or 1.5 eV, apart. RPBE has no dispersion term, so can put a state that dispersion binds, as it does a large adsorbed molecule, far too high. The methods' agreement is therefore also counted without it. A value “on a cluster” is a hybrid's on the slab, corrected to the named method on a cluster that is cut from it, and so isn't independent of that hybrid's."], "members": [{"member": "H₂", "r²SCAN+rVV10": -0.07, "CCSD(T) on a cluster": -0.08, "HSE06-D3(BJ)": -0.09, "rev-vdW-DF2": -0.07, "RPBE": 0.07, "ωB97M-V on a cluster": -0.08}, {"member": "H₂O₂", "r²SCAN+rVV10": -0.71, "CCSD(T) on a cluster": -0.59, "HSE06-D3(BJ)": -0.61, "rev-vdW-DF2": -0.62, "RPBE": -0.11, "ωB97M-V on a cluster": -0.6}, {"member": "N₂H₄", "note": "Its own record lists a doubt.", "r²SCAN+rVV10": -1.01, "CCSD(T) on a cluster": -0.99, "HSE06-D3(BJ)": -0.99, "rev-vdW-DF2": -0.97, "RPBE": -0.48, "ωB97M-V on a cluster": -0.99}], "agreement": {"margin": 0.03, "all methods but CCSD(T) on a cluster and RPBE and ωB97M-V on a cluster": {"on_each_member's_sign": {"agree": 3, "disagree": 0}, "on_each_pair's_order": {"agree": 3, "disagree": 0}}, "all methods": {"on_each_member's_sign": {"agree": 2, "disagree": 1}, "on_each_pair's_order": {"agree": 3, "disagree": 0}}, "HSE06-D3(BJ) against r²SCAN+rVV10": {"on_each_member's_sign": {"agree": 3, "disagree": 0}, "on_each_pair's_order": {"agree": 3, "disagree": 0}, "mean_difference": 0.0333, "mean_absolute_difference_as_percent_of_the_mean_size": 7.8, "mean_absolute_difference_in_changes_between_members_as_percent_of_their_mean_size": 12.8}, "rev-vdW-DF2 against r²SCAN+rVV10": {"on_each_member's_sign": {"agree": 3, "disagree": 0}, "on_each_pair's_order": {"agree": 3, "disagree": 0}, "mean_difference": 0.0433, "mean_absolute_difference_as_percent_of_the_mean_size": 7.3, "mean_absolute_difference_in_changes_between_members_as_percent_of_their_mean_size": 9.6}, "CCSD(T) on a cluster against r²SCAN+rVV10": {"on_each_member's_sign": {"agree": 3, "disagree": 0}, "on_each_pair's_order": {"agree": 3, "disagree": 0}, "mean_difference": 0.0433, "mean_absolute_difference_as_percent_of_the_mean_size": 8.4, "mean_absolute_difference_in_changes_between_members_as_percent_of_their_mean_size": 13.8}, "RPBE against r²SCAN+rVV10": {"on_each_member's_sign": {"agree": 2, "disagree": 1}, "on_each_pair's_order": {"agree": 3, "disagree": 0}, "mean_difference": 0.423, "mean_absolute_difference_as_percent_of_the_mean_size": 70.9, "mean_absolute_difference_in_changes_between_members_as_percent_of_their_mean_size": 48.9}, "ωB97M-V on a cluster against r²SCAN+rVV10": {"on_each_member's_sign": {"agree": 3, "disagree": 0}, "on_each_pair's_order": {"agree": 3, "disagree": 0}, "mean_difference": 0.04, "mean_absolute_difference_as_percent_of_the_mean_size": 7.8, "mean_absolute_difference_in_changes_between_members_as_percent_of_their_mean_size": 12.8}}}, {"quantity": "the reaction energy, in eV", "methods_and_checks": ["Plane-wave PAW DFT on slabs in VASP 6.6.1, with no zero-point terms. A learned potential proposed the structures, r²SCAN+rVV10 converged them, and any other method is a single point on those. This sort of step missed our check against measurements. Against 4 measured apparent activation energies, of silanes with silica's OH and of water with Al–CH₃, with zero-point terms added, r²SCAN+rVV10 was off by 0.27 eV on average (31% of their mean size), and too low in 2. On the same structures the error was 0.26 eV (30%) in HSE06-D3(BJ), 0.28 eV (33%) in rev-vdW-DF2, 0.48 eV (56%) in RPBE. Of 5 differences over 0.3 eV between those cases, r²SCAN+rVV10 had the right sign in 3, and was off by 0.45 eV (55%) on average. One reference was measured in supercritical CO₂, and one is our slope through two measured rates. No barrier of a metal precursor, or on a nitride, was checked. As a rough test of energies, one molecule's ligand exchanges in r²SCAN+rVV10 released this share of a whole cycle's measured heat, which includes the film's condensation: 72% for Al₂O₃. These checks, and any counts of repeated searches, are from calculations in our DFT code, another code. On our DFT code's structures for 81 cases, VASP's barriers and energies differed from that code's by a mean 0.016 eV in r²SCAN+rVV10 (1.4% of their mean size), by 0.009 eV or less in HSE06-D3(BJ) and RPBE (under 1%), and by 0.031 eV in rev-vdW-DF2 (3%). In the 38 quickest of 64 cases that were repeated whole, r²SCAN+rVV10's values differed by a median 0.013 eV (1%). But three of those searches ended with another path or site, and had values up to fourfold, or 1.5 eV, apart. RPBE has no dispersion term, so can put a state that dispersion binds, as it does a large adsorbed molecule, far too high. The methods' agreement is therefore also counted without it. A value “on a cluster” is a hybrid's on the slab, corrected to the named method on a cluster that is cut from it, and so isn't independent of that hybrid's."], "members": [{"member": "H₂", "r²SCAN+rVV10": 0.87, "HSE06-D3(BJ)": 0.79, "rev-vdW-DF2": 0.82, "RPBE": 0.59}, {"member": "H₂O₂", "r²SCAN+rVV10": -0.37, "HSE06-D3(BJ)": -0.23, "rev-vdW-DF2": -0.31, "RPBE": -0.11}, {"member": "N₂H₄", "note": "Its own record lists a doubt.", "r²SCAN+rVV10": -0.19, "HSE06-D3(BJ)": -0.15, "rev-vdW-DF2": -0.18, "RPBE": 0.09}], "agreement": {"margin": 0.03, "all methods but RPBE": {"on_each_member's_sign": {"agree": 3, "disagree": 0}, "on_each_pair's_order": {"agree": 3, "disagree": 0}}, "all methods": {"on_each_member's_sign": {"agree": 2, "disagree": 1}, "on_each_pair's_order": {"agree": 3, "disagree": 0}}, "HSE06-D3(BJ) against r²SCAN+rVV10": {"on_each_member's_sign": {"agree": 3, "disagree": 0}, "on_each_pair's_order": {"agree": 3, "disagree": 0}, "mean_difference": 0.0333, "mean_absolute_difference_as_percent_of_the_mean_size": 18.2, "mean_absolute_difference_in_changes_between_members_as_percent_of_their_mean_size": 17.7}, "rev-vdW-DF2 against r²SCAN+rVV10": {"on_each_member's_sign": {"agree": 3, "disagree": 0}, "on_each_pair's_order": {"agree": 3, "disagree": 0}, "mean_difference": 0.00667, "mean_absolute_difference_as_percent_of_the_mean_size": 8.4, "mean_absolute_difference_in_changes_between_members_as_percent_of_their_mean_size": 8.9}, "RPBE against r²SCAN+rVV10": {"on_each_member's_sign": {"agree": 2, "disagree": 1}, "on_each_pair's_order": {"agree": 3, "disagree": 0}, "mean_difference": 0.0867, "mean_absolute_difference_as_percent_of_the_mean_size": 57.3, "mean_absolute_difference_in_changes_between_members_as_percent_of_their_mean_size": 45.2}}}]}